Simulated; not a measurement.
{"formula": "Na3NpO4", "space_group": "Fmmm", "property": "effective masses", "method": {"name": "r²SCAN without spin–orbit coupling or phonons, as the bare bands' conductivity masses, averaged over each edge's carriers at 300 K", "program": "The DFT code and BoltzTraP2 26.3.1"}, "notes": ["A carrier's mass is the harmonic mean over directions.", "The distance to the next band is the least at one k-point, among the states within 0.1 eV of the edge.", "The masses are averaged over magnetic domains.", "The moments are held in their order, which a real crystal may have lost at 300 K. Another order, even of nearly the same energy, can halve or double a heavy mass.", "Values are capped at 50 mₑ. A heavier mass is only rough, and the interpolation's noise can make it far too light.", "In reality an actinide's 5f bands are much changed by spin–orbit coupling and by correlation, which are left out, so the figures for any edge that is made of them are only a rough guide.", "The remaining notes are on the crystal's structure and ground state.", "A partly filled 5f shell has several states in r²SCAN, and a calculation can end in one that is up to 0.1 eV per atom above the lowest, with another gap and another ranking of the magnetic orders.", "The ground state's moments on neptunium are the spins alone, without the orbital moments that spin–orbit coupling brings. The real moments on neptunium, and their order, may be quite different, or they may vanish.", "r²SCAN puts the filled 5f levels of neptunium too high and the empty ones too low, so the real gap may be much wider than r²SCAN's, as it was by 1.5 to 2 eV in our tests of three dioxides.", "With spin–orbit coupling a gap in r²SCAN is usually too narrow, so it needn't be nearer the real one than the gap without.", "r²SCAN can choose the wrong magnetic order, or give one to a crystal that really has none."], "caution": "Some of these results are doubtful; see the notes after them.", "values": {"electron_mass_mₑ": 12, "electron_masses_by_direction_mₑ": {"along c": 5.0, "along a": 19, "along b": "over 50"}, "electron_density_of_states_mass_mₑ": 14, "effective_density_of_conduction_states_at_300_K_per_cm3": 1.4e+21, "distance_to_the_next_conduction_band_of_its_spin_eV": 0.06, "hole_mass_mₑ": 8.8, "hole_masses_by_direction_mₑ": {"along c": 3.7, "along a": 15, "along b": "over 50"}, "hole_density_of_states_mass_mₑ": 13, "effective_density_of_valence_states_at_300_K_per_cm3": 1.2e+21, "distance_to_the_next_valence_band_of_its_spin_eV": 0.18}, "structure": {"cell": {"a": 6.652, "b": 9.512, "c": 13.35}, "sites": [["Na", "8e", 0.25, 0.25, 0], ["Na", "8f", 0.25, 0.25, 0.25], ["Na", "8i", 0, 0, 0.1172], ["Np", "8i", 0, 0, 0.3688], ["O", "8d", 0.25, 0, 0.25], ["O", "8g", 0.2781, 0, 0], ["O", "16m", 0, 0.2071, 0.3724]], "relaxed_in": "r²SCAN", "starting_structure": "a measured one from the Crystallography Open Database"}, "ground_state": {"method": "r²SCAN", "program": "dft", "energy_above_hull_meV_per_atom": 0, "magnetic_order": "antiferromagnetic"}, "notes_on_the_results": {"notes": ["Electrons: 5.00 mₑ along c, 18.9 along a and over 1400 along b, with a harmonic mean of 11.8. Their density-of-states mass, with all bands and valleys, is 14.3 mₑ. At the edge's own wavevector, the next band of its spin lies 0.27 eV higher. Among the states within 0.1 eV of the edge, that vertical distance falls to about 0.06 eV.", "Holes: 3.68 mₑ along c, 14.8 along a and 1400 along b, with a harmonic mean of 8.82. Their density-of-states mass, with all bands and valleys, is 13.1 mₑ. At the edge's own wavevector, the next band of its spin lies 0.34 eV lower. Among the states within 0.1 eV of the edge, that vertical distance falls to about 0.18 eV.", "The gap of these bands, 1.14 eV, is well under HSE06's, 3.22, so their edges may be other states than the real ones, or have other shapes.", "The magnetic cell is twice as large as the crystal's primitive cell. That folds the bands, so the next band can be the same one, brought from another wavevector.", "The remaining notes are on the crystal's structure and ground state.", "In its magnetic order, a distortion strains the crystal by up to 0.4%, which is averaged out in the structure that is given.", "The ground state's band edges weren't searched for again with spin–orbit coupling, so its gap with that may be too wide."], "on_the_method": {"known_error": "We have no test on magnets or on bands as narrow as its electrons' and holes', whose masses depend strongly on the functional, and whose real carriers often hop as small polarons."}}, "run_times": {"this_property": ["r²SCAN single point with band energies, 5 runs (32 atoms, 105 k-points, spin-polarised): from 2.9 min (bands at 1 k-point) to 7.6 min (bands at 320 k-points) on 16 vCPUs (AMD EPYC), summing to 24 min.", "BoltzTraP2, band interpolation and Boltzmann transport (32 atoms, 16 bands, 337 irreducible k-points): 5 s on 4 vCPUs (AMD EPYC).", "Together these used 6.4 vCPU-hours."]}}